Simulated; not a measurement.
{"formula": "La2Ta3O8S2", "space_group": "Pnnm", "property": "point defect", "of": {"defect": "S vacancy", "site": ["S", "4g", 0.0195, 0.1327, 0]}, "method": {"name": "DD-RSH-CAM supercell at one k-point, with the atoms held where r²SCAN left them after a search in PBEsol, and corrected for its size", "program": "VASP 6.6.1, with our DFT code for the band gap and the permittivities, and pydefect 0.10.1 for the correction", "known_error": "Seven anion vacancies' levels were 0.2 eV from measured ones on average."}, "notes": ["Charges from +2 to −2 were calculated, in a supercell of 120 atoms whose images lie 12.5 Å apart. There, at one mean-value k-point, away from Γ, VASP relaxed nine defect structures with PBEsol, and then, with r²SCAN, the best at each charge that the defect held. A relaxation stops, often at its first step in the second functional, once it is predicted to gain under 4 meV more in the first or 8 meV in the second, and that gain is counted. One that runs out of steps may have up to 50 meV left. The size correction (after Kumagai and Oba) uses a static permittivity of 17 to 29 by axis. Of two sites it is on the one that is lowest at a charge of 0, by 0.72 eV in PBEsol. Its other charges were started only there, and on another site its levels may differ.", "The remaining notes are on the crystal's structure and ground state.", "The gap in r²SCAN is typically 20 to 30% too narrow, by our tests."], "caution": "Some of these results are doubtful; see the notes after them.", "values": {"host_band_gap_eV": 2.34, "stable_charges": null, "transition_levels": [{"charges": "+2/+1", "above_valence_band_eV": null, "below_conduction_band_eV": null}, {"charges": "+1/0", "above_valence_band_eV": null, "below_conduction_band_eV": null}]}, "structure": {"cell": {"a": 9.893, "b": 11.83, "c": 7.657}, "sites": [["La", "4g", 0.2055, 0.3353, 0], ["La", "4g", 0.2713, 0.8449, 0], ["Ta", "4e", 0, 0, 0.287], ["Ta", "8h", 0.1365, 0.5809, 0.2502], ["O", "4g", 0.1332, 0.554, 0], ["O", "4g", 0.3493, 0.0498, 0], ["O", "8h", 0.0558, 0.3976, 0.2559], ["O", "8h", 0.1969, 0.9756, 0.2656], ["O", "8h", 0.2129, 0.7226, 0.25], ["S", "4g", 0.0195, 0.1327, 0], ["S", "4g", 0.4822, 0.6536, 0]], "relaxed_in": "r²SCAN", "starting_structure": "a calculated one from the Materials Project"}, "ground_state": {"method": "r²SCAN", "program": "our DFT code", "energy_above_hull_meV_per_atom": 0, "magnetic_order": "none"}, "notes_on_the_results": {"notes": ["VASP then ran DD-RSH-CAM on one of the defect's structures and on the perfect cell, with the atoms held. Those are the states that were stable in r²SCAN or might become so, and the hybrid hasn't tested any other charge. The valence-band top is the perfect cell's highest level, moved by r²SCAN's step from its k-point to the true top, and the gap of 2.3 eV is DD-RSH-CAM's by our DFT code. These values leave out spin–orbit coupling, which narrows the ground state's gap by 0.02 eV. DD-RSH-CAM's share of exact exchange falls from 100% at short range to 18% at long range, which is the inverse of the crystal's electronic permittivity, and is half way between at 0.4 Å. Where a band edge is made of d levels whose shell isn't full, DD-RSH-CAM's gap can be far too wide: by 1 to 3 eV in the monoxides from MnO to NiO (Liu et al., 2020, J. Phys.: Condens. Matter 32, 015502). In our tests it is 0.7 eV too wide in TiO₂, whose shell is empty, and in LiCoO₂, whose cobalt has no moment, it is 6.5 eV where HSE06 gives 4.2.", "As the Fermi level rises through the gap, the defect's charge seems to go from +2 to +1, then 0. (+2/+1) isn't settled: at a charge of +1, its electron might trap itself in so polar a crystal, and no distortion that would trap it was calculated. (+1/0) isn't settled: at a charge of +1, its electron might trap itself in so polar a crystal, and no distortion that would trap it was calculated. It isn't known whether the defect can turn negative.", "Counting from the valence-band top, the study from r²SCAN's energies, in HSE06's gap of 1.8 eV, has (+2/+1) not settled; (+1/0) not settled. Not all of that study's levels are settled.", "At a charge of +2, its 2 nearest Ta (at first 2.71 Å away) move about 0.3 Å outwards, its 2 nearest La (at first 2.89 to 3.02 Å away) move about 0.15 Å outwards, its nearest S (at first 3.16 Å away) moves about 0.35 Å inwards, and its 4 nearest O (at first 3.22 to 3.27 Å away) move by under 0.05 Å on average.", "The study in r²SCAN has these doubts, which the hybrid hasn't tested. A separate search, for the crystal's doping limits, found this defect lower, with a formation energy at the valence-band top of −0.65 eV at a charge of +5 and −0.96 eV at +4, though perhaps on another site. So a stable charge or a level may be missing or wrong here."]}, "run_times": {"this_property": ["Our DFT code, r²SCAN DFPT permittivity and Born charges with their ground state (60 atoms, 24 k-points, further k-points of its own for the field's response): 3.2 min on 16 vCPUs (AMD EPYC).", "Our DFT code, RPA@r²SCAN dielectric matrix at one q-point with its ground state (60 atoms, 1 k-point, 3,738 empty bands, 100 eV screening cutoff): 4.5 min on 16 vCPUs (AMD EPYC).", "Our DFT code, DD-RSH-CAM single point (60 atoms, 12 k-points): 9.6 min on 32 vCPUs (AMD EPYC).", "Our DFT code, DD-RSH-CAM's screened stand-in single point with band energies (60 atoms, 12 k-points, bands at 2 k-points): 7.3 min on 32 vCPUs (Intel Xeon).", "Our DFT code, r²SCAN single point (60 atoms, 12 k-points): 35 s on 4 vCPUs (AMD EPYC).", "Our DFT code, HSE06 single point with band energies (60 atoms, 12 k-points, bands at 2 k-points): 12 min on 32 vCPUs (AMD EPYC).", "Our DFT code, r²SCAN single point with band energies (60 atoms, 24 k-points, bands at 4 k-points): 19 s on 16 vCPUs (AMD EPYC).", "Our DFT code, r²SCAN DFPT Γ-point phonons, permittivity and Born charges with their ground state (60 atoms, 24 k-points, further k-points of its own for the field's response): 13 min on 16 vCPUs (Intel Xeon).", "pydefect, finite-size charge corrections, 8 runs: 2 to 3 s each on 4 vCPUs, summing to 19 s.", "Its runs, timed or not, include those on the perfect crystal, and the semilocal search for the defect's structures."]}}